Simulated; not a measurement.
{"material": "Yb on β-Ga₂O₃(001)", "family": "contacts to zinc oxide and gallium oxide", "design": {"semiconductor": "beta-Ga2O3", "face": "(001)", "contact": "Yb"}, "name": "Yb on β-Ga₂O₃(001)", "semiconductor": "beta-Ga2O3", "semiconductor_face": "(001)", "contact": "Yb", "contact_structure": "fcc", "contact_space_group": "Fm-3m", "spin": "none, so any magnetic order is left out", "terminating_element": null, "segregated_element": null, "method": "Periodic cells of alternating semiconductor and contact, each with two interfaces and its own orientation of the contact, which takes the strain. The learned potential PET-MAD chose each cell's endings and arrangement. The DFT code then relaxed all but the semiconductor's middle in r²SCAN (PAW, 480 eV). A barrier joins r²SCAN's Fermi level to the bulk's HSE06 band edges through the electrostatic potential in that middle. It and the interface energy are means of the cell's two interfaces. The interface energy is against the bulk semiconductor and the strained contact, whose strain energy is the learned potential's, at the chemical potentials given, which are in the middle of any range that is left free, and against the pure element for any added atoms. That with no reservoir has each cell at the potentials that favour it least, of those that the two crystals allow. A relaxation has settled once its forces are under 0.12 eV/Å and the next step promises under 0.03 eV, or once they are under 0.35 eV/Å and two steps have gained under 0.03 eV.", "check_against_measurements": {"summary": "This method failed its comparison with measurements on such contacts. Against published electron barriers of 28 contacts on ZnO and β-Ga₂O₃, it was 0.57 eV off (root mean square), and 0.28 eV too low on average. The difference between two contacts was 0.75 eV off, which is worse than the 0.25 eV of predicting none, as it makes barriers vary with the metal far more than measured ones do. Compounds and interface energies are unchecked. That comparison came before the search was made to favour stoichiometric faces, and a rerun of most of its cases was still worse than predicting none. The calculated gaps of ZnO and β-Ga₂O₃ are only 2.50 and 4.19 eV, against a measured 3.35 (as quoted in Allen's thesis, University of Canterbury, 2008) and 4.88 (as quoted by Mock et al., Physical Review B 96, 245205, 2017), so hole barriers are probably too low. So these values are this method's, and aren't known to be a real contact's.", "properties": {}}, "electron_barrier_eV": -0.09, "hole_barrier_eV": 4.27, "hse06_band_gap_eV": 4.19, "values_are": "means over the cells", "cells_without_a_result": 0, "barrier_standard_error_eV": 0.36, "barrier_standard_error_is": "from the difference between a cell's two interfaces", "chemical_potentials_against_the_elements_eV": {"Ga": -2.61, "O": -1.74, "Yb": 0.0}, "cells": [{"contact_face": "(110)", "contact_strains_percent": [4.2, -6.6], "area_angstrom2": 37.2, "formula": "Ga32O53Yb17", "electron_barrier_eV": -0.09, "hole_barrier_eV": 4.27, "rough_electron_barriers_at_the_semiconductors_upper_and_lower_faces_from_the_field_in_its_middle_eV": [-0.45, 0.27], "k_mesh": [4, 4, 1], "largest_force_eV_per_angstrom": 0.097, "relaxation_settled": true, "thickest_mixed_layer_angstrom": 3.2, "contact_atoms": 17, "contact_atoms_over_3.6_angstrom_from_the_semiconductors": 4, "structure_from_the_learned_potential": {"lattice_angstrom": [[-6.077, 0.0, 0.0], [1.519, -6.128, 0.0], [0.664, -2.516, 40.351]], "species": ["Yb", "Yb", "O", "O", "Yb", "Yb", "O", "Yb", "O", "O", "Ga", "Ga", "O", "O", "Ga", "Ga", "O", "O", "O", "O", "Ga", "Ga", "O", "O", "Ga", "Ga", "O", "O", "O", "O", "Ga", "Ga", "O", "O", "Ga", "Ga", "O", "O", "O", "O", "Ga", "Ga", "O", "O", "Ga", "Ga", "O", "O", "O", "O", "Ga", "Ga", "O", "O", "Ga", "Ga", "O", "O", "O", "O", "Ga", "Ga", "O", "O", "Ga", "Ga", "O", "O", "O", "O", "Ga", "Ga", "O", "O", "Ga", "Ga", "O", "O", "O", "O", "Ga", "Ga", "Ga", "Ga", "O", "Yb", "O", "Yb", "O", "Yb", "O", "Yb", "O", "O", "Yb", "Yb", "Yb", "Yb", "Yb", "Yb", "Yb", "Yb"], "cartesian_positions_angstrom": [[-2.13, -5.607, -15.352], [0.78, -3.573, -14.398], [-0.244, -5.771, -13.824], [-3.213, -4.418, -13.582], [-2.414, -2.014, -13.349], [-5.911, -0.202, -12.433], [-0.281, -2.604, -12.262], [-1.453, -4.798, -12.037], [0.068, -5.956, -10.735], [-2.974, -5.959, -10.689], [-3.103, -2.546, -10.414], [-0.033, -2.74, -10.228], [-4.57, -3.701, -9.973], [-1.547, -3.763, -9.928], [-4.544, -5.587, -9.473], [-1.514, -5.699, -9.354], [-0.005, -1.418, -8.909], [-3.038, -1.443, -8.804], [0.015, -5.498, -8.098], [-3.06, -5.5, -8.089], [-1.52, -1.308, -7.432], [-4.558, -1.302, -7.426], [-1.514, -3.207, -7.134], [-4.565, -3.201, -7.133], [-3.042, -4.159, -6.785], [0.001, -4.174, -6.774], [-0.003, -0.947, -6.287], [-3.037, -0.929, -6.27], [-3.04, -4.646, -5.031], [0.001, -4.657, -5.024], [0.0, -1.377, -4.484], [-3.038, -1.377, -4.484], [-4.557, -2.371, -4.196], [-1.519, -2.371, -4.196], [-4.557, -4.28, -3.866], [-1.519, -4.28, -3.866], [0.0, -0.043, -3.178], [-3.038, -0.043, -3.178], [-3.038, -4.115, -2.462], [0.0, -4.115, -2.462], [-3.038, -6.005, -1.775], [0.0, -6.005, -1.775], [-4.557, -1.787, -1.445], [-1.519, -1.787, -1.445], [-3.038, -2.78, -1.156], [0.0, -2.78, -1.156], [-4.557, -5.652, -0.616], [-1.519, -5.652, -0.616], [-3.038, -3.248, 0.616], [0.0, -3.248, 0.616], [-4.557, -6.119, 1.156], [-1.519, -6.119, 1.156], [-4.557, -0.985, 1.445], [-1.519, -0.985, 1.445], [-4.557, -2.894, 1.775], [-1.519, -2.894, 1.775], [-4.557, -4.785, 2.462], [-1.519, -4.785, 2.462], [-3.038, -2.729, 3.178], [0.0, -2.729, 3.178], [-3.038, -4.619, 3.866], [0.0, -4.619, 3.866], [-4.557, -0.401, 4.196], [-1.519, -0.401, 4.196], [-3.038, -1.394, 4.484], [0.0, -1.394, 4.484], [-4.556, -4.266, 5.054], [-1.507, -4.238, 5.053], [-3.126, -1.869, 6.265], [0.039, -1.808, 6.314], [-1.465, -4.766, 6.782], [-4.516, -4.698, 6.811], [0.052, -5.744, 7.169], [-2.996, -5.641, 7.231], [-1.564, -1.624, 7.259], [-4.591, -1.402, 7.595], [-1.393, -3.417, 8.112], [-4.554, -3.379, 8.18], [-2.849, -1.318, 8.774], [0.135, -0.978, 9.04], [-2.95, -3.26, 9.488], [0.063, -3.806, 9.522], [-1.578, -0.108, 9.566], [0.335, -1.756, 10.867], [-1.381, -0.975, 11.251], [0.66, -5.126, 12.38], [-4.895, -0.881, 12.413], [-2.85, -2.358, 12.396], [-1.142, -3.825, 13.09], [-2.358, -5.484, 14.086], [-4.167, -3.83, 14.12], [0.068, -2.188, 14.169], [-1.908, -0.759, 14.24], [-4.924, -0.75, 15.872], [0.758, -5.368, 15.914], [-3.042, -2.298, 15.916], [-2.346, -5.417, 18.024], [0.046, -2.27, 18.058], [-3.01, -2.302, 20.393], [0.702, -5.382, 20.321], [-2.405, -5.267, 22.785], [0.084, -2.446, 22.783]]}, "structure_relaxed_in_r2scan": {"lattice_angstrom": [[-6.077, 0.0, 0.0], [1.519, -6.128, 0.0], [1.058, -2.498, 38.251]], "species": ["Yb", "Yb", "O", "O", "Yb", "Yb", "O", "Yb", "O", "O", "Ga", "Ga", "O", "O", "Ga", "Ga", "O", "O", "O", "O", "Ga", "Ga", "O", "O", "Ga", "Ga", "O", "O", "O", "O", "Ga", "Ga", "O", "O", "Ga", "Ga", "O", "O", "O", "O", "Ga", "Ga", "O", "O", "Ga", "Ga", "O", "O", "O", "O", "Ga", "Ga", "O", "O", "Ga", "Ga", "O", "O", "O", "O", "Ga", "Ga", "O", "O", "Ga", "Ga", "O", "O", "O", "O", "Ga", "Ga", "O", "O", "Ga", "Ga", "O", "O", "O", "O", "Ga", "Ga", "Ga", "Ga", "O", "Yb", "O", "Yb", "O", "Yb", "O", "Yb", "O", "O", "Yb", "Yb", "Yb", "Yb", "Yb", "Yb", "Yb", "Yb"], "cartesian_positions_angstrom": [[-2.064, -5.265, -15.098], [0.828, -3.522, -13.958], [-0.171, -5.717, -13.796], [-3.215, -4.31, -13.468], [-2.358, -1.952, -13.303], [-5.904, -0.253, -12.378], [-0.291, -2.564, -12.118], [-1.49, -4.785, -12.001], [0.079, -5.932, -10.765], [-2.993, -5.921, -10.704], [-3.105, -2.577, -10.439], [-0.034, -2.764, -10.177], [-4.566, -3.698, -9.874], [-1.532, -3.81, -9.891], [-4.543, -5.574, -9.479], [-1.506, -5.704, -9.364], [-0.006, -1.41, -8.876], [-3.032, -1.434, -8.794], [0.018, -5.498, -8.082], [-3.053, -5.5, -8.078], [-1.519, -1.293, -7.437], [-4.553, -1.29, -7.436], [-1.51, -3.192, -7.098], [-4.562, -3.182, -7.079], [-3.038, -4.154, -6.794], [0.004, -4.168, -6.778], [-0.0, -0.941, -6.271], [-3.035, -0.92, -6.254], [-3.038, -4.631, -5.02], [0.001, -4.642, -5.012], [0.0, -1.377, -4.484], [-3.038, -1.377, -4.484], [-4.557, -2.371, -4.196], [-1.519, -2.371, -4.196], [-4.557, -4.28, -3.866], [-1.519, -4.28, -3.866], [0.0, -0.043, -3.178], [-3.038, -0.043, -3.178], [-3.038, -4.115, -2.462], [0.0, -4.115, -2.462], [-3.038, -6.005, -1.775], [0.0, -6.005, -1.775], [-4.557, -1.787, -1.445], [-1.519, -1.787, -1.445], [-3.038, -2.78, -1.156], [0.0, -2.78, -1.156], [-4.557, -5.652, -0.616], [-1.519, -5.652, -0.616], [-3.038, -3.248, 0.616], [0.0, -3.248, 0.616], [-4.557, -6.119, 1.156], [-1.519, -6.119, 1.156], [-4.557, -0.985, 1.445], [-1.519, -0.985, 1.445], [-4.557, -2.894, 1.775], [-1.519, -2.894, 1.775], [-4.557, -4.785, 2.462], [-1.519, -4.785, 2.462], [-3.038, -2.729, 3.178], [0.0, -2.729, 3.178], [-3.038, -4.619, 3.866], [0.0, -4.619, 3.866], [-4.557, -0.401, 4.196], [-1.519, -0.401, 4.196], [-3.038, -1.394, 4.484], [0.0, -1.394, 4.484], [-4.552, -4.252, 5.027], [-1.522, -4.242, 5.017], [-3.069, -1.811, 6.282], [0.045, -1.848, 6.26], [-1.514, -4.706, 6.779], [-4.549, -4.624, 6.815], [0.019, -5.65, 7.094], [-3.044, -5.608, 7.18], [-1.487, -1.534, 7.346], [-4.597, -1.362, 7.551], [-1.472, -3.395, 8.12], [-4.573, -3.309, 8.186], [-2.906, -1.211, 8.81], [-0.108, -1.072, 8.784], [-2.996, -3.093, 9.534], [-0.001, -3.71, 9.489], [-1.533, -0.057, 9.634], [0.311, -1.889, 11.148], [-1.335, -0.912, 11.318], [0.536, -5.32, 12.797], [-4.925, -1.02, 12.641], [-2.8, -2.386, 12.507], [-1.14, -3.89, 13.114], [-2.48, -5.518, 14.08], [-4.09, -3.804, 13.873], [0.079, -2.42, 14.259], [-1.933, -0.864, 14.247], [-4.907, -0.732, 15.717], [0.578, -6.112, 16.195], [-3.314, -2.443, 15.884], [-2.669, -5.671, 17.699], [-0.206, -3.1, 18.226], [-3.281, -2.275, 19.606], [0.764, -6.088, 20.11], [-2.345, -5.002, 21.362], [0.43, -2.957, 22.188]]}}], "run_times": ["structure search with the learned potential PET-MAD, 3 runs (102 to 206 atoms): 825 to 1,144 s each on 16 vCPUs (AMD EPYC).", "r²SCAN relaxation (102 atoms): 1,096 s on 16 vCPUs (Intel Xeon).", "r²SCAN single point (102 atoms): 513 s on 16 vCPUs (Intel Xeon)."]}